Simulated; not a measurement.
{"formula": "ScIr3", "space_group": "Pm-3m", "property": "optical response and colour of a metal", "method": {"name": "r²SCAN", "program": "dft", "known_error": "In our tests on 21 metals, its reflectance near 633 nm missed the measured one by 4 percentage points in the median, but by 19 to 28 in copper, TiN and AuAl₂, and in an earlier test by 38 in VN."}, "notes": ["The spectrum is that of independent particles, without local fields or spin–orbit coupling. The free electrons' damping isn't calculated, but taken as 0.1 eV. The transitions between bands are smeared by 0.1 eV, and their lifetimes, which would smooth peaks and dips, are left out.", "A reflectance is a flat surface's at normal incidence, and the colour is that of its mirror reflection in daylight. They and ε are means over polarisations. The film is free-standing and has that mean ε, and the sunlight is AM1.5G. The sphere is far smaller than the wavelength, and a value for a range is a mean over photon energy. The dip is the lowest clear local minimum from 390 to 750 nm, and its place is only rough.", "The lowest plasmon is taken as the first energy at which ε₁ rises through zero with an ε₂ under 2, or under 5 if that zero is sharp. The strongest peak of energy loss can lie far higher. Over 8 eV ε₁ often grazes zero, so the plasmon can be many eV wide, and another zero could have counted. Its energy hasn't been tested against measurement."], "structure": {"cell": {"a": 3.918}, "sites": [["Sc", "1a", 0, 0, 0], ["Ir", "3c", 0, 0.5, 0.5]], "relaxed_in": "r²SCAN", "starting_structure": "a calculated one from the Materials Project"}, "values": {"unscreened_plasma_energy_of_free_electrons_eV": 6.47, "lowest_plasmon_eV": 12.85, "interband_onset_eV": null, "reflectance_percent": {"450 nm": 53, "550 nm": 69, "633 nm": 66, "650 nm": 66}, "permittivity_at_633_nm": {"ε1": -9.7, "ε2": 31}, "dip_in_reflectance": {"wavelength_nm": 430, "reflectance_percent": 44}, "interband_ε2": {"0.5 eV": 46, "0.75 eV": 54, "1 eV": 71, "1.25 eV": 68, "1.5 eV": 32, "2 eV": 30, "3 eV": 14, "5 eV": 12}, "plasmonic_quality_−ε1/ε2_at_633_nm": 0.32, "colour_CIELAB": {"L*": 86, "a*": -7, "b*": 12, "C*": 14}, "sunlight_absorbed_by_an_opaque_piece_percent": 30, "daylight_through_a_10_nm_film_percent": 16, "absorption_of_a_small_sphere_in_water_um2_per_um3": {"400 to 700 nm": 14, "700 to 1350 nm": 2.8}, "mean_interband_ε2_from_800_to_2500_nm": 58}, "ground_state": {"method": "r²SCAN", "program": "dft", "energy_above_hull_meV_per_atom": 6, "magnetic_order": "none"}, "notes_on_the_results": {"notes": ["The mean ε₁ first rises through zero at 0.95 eV, but with an ε₂ of 68 that is too damped to count as a plasmon. The lowest zero that is sharp, or has little loss, is the plasmon at 12.85 eV.", "Up to 8 eV, the mean ε₂ of the transitions between bands has local peaks of 86 at 1.1 eV and 21 at 4.0 eV. It is already over 1 at 0.3 eV, the lowest energy that is looked at, so no onset is given. A clear window, in which it stays under 1 just above the plasmon, is looked for only where the plasmon lies under 5 eV.", "Between 0.5 and 5 eV, a small sphere of it in water absorbs with its most prominent peak at 2.78 eV, where its cross-section for each volume is 29 μm² per μm³ and ε is −3.1 + 10i. By 5 eV that cross-section has risen further, to 35. The sphere's plasmon needs ε₁ near −3.5 and a small ε₂."]}, "run_times": {"this_property": ["r²SCAN single point with independent-particle optics (4 atoms, 11×11×11 k-mesh, 40 empty bands): 98 s on 4 vCPUs (Intel Xeon)."]}}